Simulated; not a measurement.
{"title": "A matched pair for the selective deposition of Mo: MoO₂Cl₂, with Si(nPr)(OMe)₃ as the inhibitor, on oxidised Co and on HfO₂", "precursor": "MoO₂Cl₂ [dichlorodioxomolybdenum]", "inhibitor": "Si(nPr)(OMe)₃ [trimethoxy(propyl)silane]", "co-reactant": "H₂ [hydrogen]", "series": ["Selective deposition: MoO₂Cl₂ [dichlorodioxomolybdenum], after Si(nPr)(OMe)₃ [trimethoxy(propyl)silane], on two surfaces. The first is each member in turn, and the second is amorphous HfO₂ with 6.7 OH per nm²", "Selective deposition: MoO₂Cl₂ [dichlorodioxomolybdenum], after each inhibitor, on two surfaces. The first is wurtzite CoO(0001) with 5.7 bridging OH per nm² (a model of cobalt's native oxide), and the second is amorphous HfO₂ with 6.7 OH per nm²"], "method": "Plane-wave PAW DFT, on periodic slabs. Learned potentials quenched any glass and proposed the poses and paths, and r²SCAN+rVV10 refined the lowest, so it gives the structures, bond lengths and charges. The other functionals' energies are single points on those structures, with hybrids only where the slab has a gap. A lower pose or path may exist, and only a few sorts of first reaction were searched. On a layer those were up to three sorts at what is left of the surface, and one attack on the inhibitor.", "known_errors": "Such calculations failed our test of whether they predict a measured selectivity. A kinetic rule, which we fixed beforehand, turned their energies into a call of growth on one surface, on the other, or with no selectivity. It was right for 22 of 50 published cases (44%), where always saying “no selectivity” is right for 25. Of the 25 selective cases it got 6 and had 3 backwards, and it called 9 of the other 25 selective. Where all the functionals agreed it was right for 19 of 38. On 24 further cases it got 11, as does that same guess. This tests the slabs, the energies and that rule together, and says nothing of any one energy's accuracy. The simpler comparisons of rates that are given here weren't tested themselves, and neither they nor the methods' agreement should be read as a forecast of whether or where a film grows. Each surface is one small, ideal patch, which is taken to stay as it is. A rate is that of the most reactive site that was found, however scarce, so a face with few such sites can seem as reactive as one with many. Steps, grain boundaries, dirt, later reactions, the precursor's decomposition in the gas and the growth of nuclei are left out, so a ratio of first steps' rates isn't a film's selectivity. This method's transition states missed our check against measurements: r²SCAN+rVV10 put 18 of 19, mostly of small molecules on silicon and metals, lower against the gas than experiments do, and was off by 0.38 eV on average (76% of their mean size, or 3.7 decades in a rate at 250 °C), and rev-vdW-DF2 by 0.30 eV (59%). A second check judged r²SCAN+rVV10's mean errors by pass marks that we fixed beforehand. Its measurements are mostly of small molecules, and its desorptions mostly of weakly bound ones, near 200 K. The 55 free-energy barriers to desorption from metals were 22% off, mostly too high, which passes, but is no better than guessing one value for all (rev-vdW-DF2 was 30% off, mostly too low, and misses). Without Au and Ag r²SCAN+rVV10's error is 32%, which would miss. The 31 on bare oxides and graphite were 18% off, which passes (rev-vdW-DF2 was 29% off, and misses). The 20 prefactors of desorption were 1.5 decades off, mostly too high, which only just passes, but is no better than guessing one value for all. The 16 free-energy barriers to a first reaction on metals were 26% off, mostly too low, which misses (rev-vdW-DF2 was 26% off, mostly too low, and misses). The 14 free-energy barriers to a layer's decomposition on metals were 51% off, mostly too high, which misses, and is no better than guessing one value for all (rev-vdW-DF2 was 50% off, and misses). The worst was four times too high, in a perfect layer that left its fragments no free site, and 3 more layers gave no value. The 10 chances that a precursor reacts at a collision were 4.2 decades off, too high in 8, which misses, and is no better than guessing one value for all (rev-vdW-DF2 was 4.0 decades off, too high in 8, and misses). About half of those references are our estimates from the dose that saturates a face, whereas the calculation is for its best site. The 12 chances that H₂ or CH₄ reacts at a collision with a metal were 1.6 decades off, too high in 12, which passes (rev-vdW-DF2 was 1.0 decades off, too high in 10, and passes). The 43 full layers' densities were 27% off, which misses. On metals the outcome was right for 42 of 43 molecules that react on heating, and 18 of 27 that leave whole, which misses. Another 5 of its slowest cases hadn't ended. No rate was checked for a precursor of Mo, Ru or Hf, on a native oxide, or for any precursor on a layer. On the cobalt oxide, rev-vdW-DF2 and optB88-vdW nearly close the slab's gap (to 0.1 and 0.2 eV, against 0.9 in r²SCAN+rVV10 and 2.6 in HSE06-D3(BJ)), so their values there deserve less trust. For two layers' loss by heat they put the products 0.4 to 1.1 eV (18 to 36%) below r²SCAN+rVV10's, where HSE06-D3(BJ) put them 0.3 eV above.", "definitions": "Energies are electronic ones, in eV, with no zero-point term. A binding energy, a top and a reaction energy count from the surface and the molecule apart, and are negative where they lie lower. A reaction's top is its highest saddle, or what stands in for one, and its products may lie higher still. Its barrier is that top above the whole molecule's bound state, as it's given. No barrier was searched between that state and the gas or a path's start, so the desorption barrier is taken as the binding's size. A reaction's values are those of the site where its path was followed, and its product may lie lower at another. A table of the fastest reaction's rates takes each method's own fastest at each temperature. Where an earlier saddle is given, though, it does lie between the gas and the bound state, and the top is the highest after it. But on a layer each reaction's way in from the gas was followed too, and gives the top where it's the harder step. A layer's loss counts from the intact layer, with any co-reactant apart. It's that of one of the better-held molecules, so a weaker one may go sooner, and the last ones later. A method that has no value for it is given r²SCAN+rVV10's in the fates. Those and the uptakes are a freshly dosed layer's, before any co-reactant. A star marks what is bound to the surface, and ·H a molecule or ligand that has taken up a hydrogen.", "rates": {"about": "Rates are by transition-state theory, from each named method's energies on r²SCAN+rVV10's structures, with a value for each temperature. The spread is the range of the methods' logarithms. rev-vdW-DF2 and optB88-vdW are close kin, so their agreement shows little. Gases are ideal, with their translation, rigid rotation, symmetry number and spin. Calculated vibrations are r²SCAN+rVV10's harmonic ones, of the whole molecule and of the surface's light atoms that it engages. A small imaginary one counts as real, and any under 50 cm⁻¹ is raised to that. Vibrations from the clean face are r²SCAN+rVV10's harmonic ones for the same sort of state without the inhibitor, so they leave out any entropy that crowding takes. Estimated vibrations come from a rule of ours, which turns a gas's rigid motions into soft vibrations and is fitted to calculated ones, so their prefactors are only typical ones. On 919 calculated states, most of them outside that fit, it misses the free energy's thermal part by 12% on average (about 13-fold in a rate at 280 °C), and by far more with bulky ligands, so it's shifted to match a like calculated state where there is one. Every site is taken to cover 0.2 nm², to match the calculated one, to ignore its neighbours and to trap each molecule that strikes it while it's empty. Desorption follows from that by detailed balance. Where an earlier saddle lies between the gas and the bound molecule, desorption has to cross that too. “At once” marks a constant over kT/h, about 10¹³ s⁻¹, where this theory fails and no spread is given. A reaction's rate is how fast an unreacted site is converted for good, if that were its only reaction. A product can fall back until its by-product leaves, or until a further step uses it up, which is assumed to take a second. Only the time that a site spends unreacted is counted, so a rate can exceed that step's. A layer's group that leaves as a molecule counts as lost only once it's in the gas. The rate includes the wait for a molecule, so it can't exceed the collisions, and methods that all reach that limit may still differ on the barrier. Tunnelling, other conformers and a weakly bound molecule's free gliding are left out, so the spread isn't the whole error. These are single steps on an ideal face, and not rates of growth.", "celsius": [250, 400, 550], "pressures_Pa": {"precursor": 10, "inhibitor": 100, "co-reactant": 100}}, "surfaces": {"oxidised Co": {"is": "wurtzite CoO(0001) with 5.7 bridging OH per nm² (a model of cobalt's native oxide)", "note": "A real native oxide is disordered, has the metal beneath it, and is closer to Co(OH)₂ and rock-salt CoO, whose Co has six bonds. Wurtzite stands in for those because a rock-salt slab had several orbital states within about 0.1 eV, between which repeated runs differed. No Hubbard U is applied to Co.", "slab's_band_edges_from_the_vacuum_eV": {"r²SCAN+rVV10": {"highest_filled": -4.19, "lowest_empty": -3.25}, "HSE06-D3(BJ)": {"highest_filled": -5.26, "lowest_empty": -2.65}}}, "HfO₂": {"is": "amorphous HfO₂ with 6.7 OH per nm²", "note": "This is one patch of 1.2 nm² of one glass, whose sites differ from each other and from other patches'.", "slab's_band_edges_from_the_vacuum_eV": {"r²SCAN+rVV10": {"highest_filled": -5.69, "lowest_empty": -1.4}, "HSE06-D3(BJ)": {"highest_filled": -6.39, "lowest_empty": -1.07}}}}, "precursor_on_the_clean_surfaces": {"oxidised Co": {"cell": "1.40 nm², 120 atoms before the gas, 1×1 k-points and 540 eV", "doubts": ["Some of these results are doubtful; see the notes after them."], "whole_molecule": {"held_by": "1 bond between its Mo and the face's O, 1 bond between its O and the face's Co, 1 bond between its Cl and the face's Co and 1 hydrogen bond between its O and the face's H", "shortest_distances_Å": {"its Mo to the face's O": 1.79, "its O to the face's Co": 1.95, "its Cl to the face's Co": 2.32}, "its_most_stretched_bond": "Mo–Cl, by 17%", "bader_charge_of_the_bound_molecule_e": -0.59, "binding_energy_eV": {"r²SCAN+rVV10": -3.09, "rev-vdW-DF2": -2.64, "optB88-vdW": -2.84, "HSE06-D3(BJ)": -3.09, "spread": "0.45 eV (15%)"}, "vibrations": "calculated", "desorption": {"log10_prefactor_per_second_at_400_C": 17.4, "log10_rate_constant_per_second": {"r²SCAN+rVV10": [-11.1, -4.7, -0.7], "rev-vdW-DF2": [-6.7, -1.3, 2.1], "optB88-vdW": [-8.7, -2.9, 0.8], "HSE06-D3(BJ)": [-11.1, -4.7, -0.7], "spread": [4.4, 3.4, 2.8]}}}, "fastest_reaction_by_r²SCAN+rVV10_at_400_C": {"equation": "O–H* + MoO₂Cl₂ → O–MoO₂Cl* + HCl", "doubts": ["Some of these results are doubtful; see the notes after them."], "sort": "exchange of its Cl with the face's O–H", "lengths_at_its_top_Å": {"O–H, parting": 1.01, "H–Cl, forming": 1.84, "Mo–O, forming": 2.09}, "reaction_energy_with_the_by_product_in_the_gas_eV": {"r²SCAN+rVV10": -1.49, "rev-vdW-DF2": -1.23, "optB88-vdW": -1.36, "HSE06-D3(BJ)": -1.5, "spread": "0.27 eV (18%)"}, "the_same_with_the_product_settled_to_a_lower_form_which_the_rates_do_not_use_eV": {"r²SCAN+rVV10": -1.61, "rev-vdW-DF2": -1.3, "optB88-vdW": -1.44, "HSE06-D3(BJ)": -1.61, "spread": "0.31 eV (19%)"}, "vibrations": "calculated", "log10_prefactor_per_second_at_400_C": 12.1, "notes_on_the_results": {"doubts": ["Another proposed path, which might be lower, came to nothing in DFT."]}}, "other_reactions": [{"equation": "MoO₂Cl₂ → MoO₂Cl* + Cl* (one of its paths)", "no_result": "DFT followed it, but its top, its product or its rate was unsound, so its values are left out. As calculated it wasn't clearly faster than those that are given, though it might be."}, {"equation": "MoO₂Cl₂ → MoO₂Cl* + Cl* (one of its paths)", "r²SCAN+rVV10": {"reaction_energy_eV": -3.1}, "notes_on_the_results": {"doubts": ["At 400 °C its product mostly falls back."]}}], "notes_on_the_results": {"doubts": ["The face has rearranged under the bound molecule, in that 2 of its Co–O and 1 of its O–H bonds parted. The binding includes that, and no barrier to it was searched for."]}}, "HfO₂": {"doubts": ["Some of these results are doubtful; see the notes after them."], "whole_molecule": {"held_by": "2 bonds between its Mo and the face's O, 1 bond between its O and the face's Hf, 1 hydrogen bond between its Cl and the face's H and 1 hydrogen bond between its O and the face's H", "shortest_distances_Å": {"its Mo to the face's O": 2.07, "its O to the face's Hf": 2.21, "its Cl to the face's H": 2.14}, "its_most_stretched_bond": "Mo–Cl, by 9%", "bader_charge_of_the_bound_molecule_e": -0.22, "binding_energy_eV": {"r²SCAN+rVV10": -1.92, "rev-vdW-DF2": -1.5, "optB88-vdW": -1.7, "HSE06-D3(BJ)": -1.88, "ωB97M-V": -1.86, "spread": "0.42 eV (22%)"}, "vibrations": "calculated", "desorption": {"log10_prefactor_per_second_at_400_C": 18.1, "log10_rate_constant_per_second": {"r²SCAN+rVV10": [0.8, 4.7, 7.1], "rev-vdW-DF2": [4.8, 7.8, 9.7], "optB88-vdW": [3.0, 6.4, 8.5], "HSE06-D3(BJ)": [1.3, 5.0, 7.4], "ωB97M-V": [1.4, 5.1, 7.5], "spread": [4.0, 3.1, 2.6]}}}, "fastest_reaction_by_r²SCAN+rVV10_at_400_C": {"equation": "O–H* + MoO₂Cl₂ → O–MoO₂Cl* + HCl", "doubts": ["Some of these results are doubtful; see the notes after them."], "sort": "exchange of its Cl with the face's O–H", "lengths_at_its_top_Å": {"O–H, parting": 1.37, "H–Cl, forming": 1.44, "Mo–O, forming": 1.89}, "reaction_energy_with_the_by_product_in_the_gas_eV": {"r²SCAN+rVV10": -1.02, "rev-vdW-DF2": -0.77, "optB88-vdW": -0.89, "HSE06-D3(BJ)": -1.1, "ωB97M-V": -1.01, "spread": "0.33 eV (32%)"}, "the_same_with_the_product_settled_to_a_lower_form_which_the_rates_do_not_use_eV": {"r²SCAN+rVV10": -1.22, "rev-vdW-DF2": -0.93, "optB88-vdW": -1.05, "HSE06-D3(BJ)": -1.31, "ωB97M-V": -1.21, "spread": "0.38 eV (31%)"}, "desorption_barrier_of_the_by_product_eV": {"r²SCAN+rVV10": 0.36, "rev-vdW-DF2": 0.33, "optB88-vdW": 0.36, "HSE06-D3(BJ)": 0.38, "ωB97M-V": 0.28, "spread": "0.10 eV (28%)"}, "vibrations": "calculated", "log10_prefactor_per_second_at_400_C": 12.4, "notes_on_the_results": {"doubts": ["An approximate top stands in for its transition state, so its rate is rough.", "Its top is a saddle that a separate search of ours found, and wasn't converged again here."]}}, "other_reactions": [{"equation": "MoO₂Cl₂ → MoO₂Cl* + Cl*", "doubts": ["Some of these results are doubtful; see the notes after them."], "r²SCAN+rVV10": {"reaction_energy_eV": -1.87}, "notes_on_the_results": {"doubts": ["At 400 °C its product mostly falls back.", "One of its bonds parts where no saddle was located, so its saddle is that of another stage.", "Its saddle is very loose, or another motion's."]}}, {"equation": "O–H* + MoO₂Cl₂ → O–MoOCl₂(OH)*", "doubts": ["Some of these results are doubtful; see the notes after them."], "r²SCAN+rVV10": {"reaction_energy_eV": -1.96}, "notes_on_the_results": {"doubts": ["At 400 °C its product mostly falls back.", "Its reaction energy is that of a lower form of the product, to which no way was calculated."]}}], "notes_on_the_results": {"doubts": ["D3's coefficients for Mo switch near these structures, by a step of about 0.09 eV for each such atom, so HSE06-D3(BJ)'s values are less sure."]}}}, "inhibitor_on_the_clean_surfaces": {"oxidised Co": {"cell": "1.40 nm², 120 atoms before the gas, 1×1 k-points and 540 eV", "doubts": ["Some of these results are doubtful; see the notes after them."], "whole_molecule": {"held_by": "1 bond between its Si and the face's O, 2 bonds between its O and the face's Co and 2 hydrogen bonds between its O and the face's H", "shortest_distances_Å": {"its Si to the face's O": 1.7, "its O to the face's Co": 2.07, "its O to the face's H": 1.8}, "its_most_stretched_bond": "Si–O, by 13%", "bader_charge_of_the_bound_molecule_e": 0.04, "binding_energy_eV": {"r²SCAN+rVV10": -1.51, "rev-vdW-DF2": -1.17, "optB88-vdW": -1.43, "HSE06-D3(BJ)": -1.45, "spread": "0.34 eV (23%)"}, "vibrations": "calculated"}, "fastest_reaction_by_r²SCAN+rVV10_at_400_C": {"equation": "O–H* + Si(nPr)(OMe)₃ → O–Si(nPr)(OMe)₂* + MeOH", "doubts": ["Some of these results are doubtful; see the notes after them."], "sort": "exchange of its OMe with the face's O–H", "lengths_at_its_top_Å": {"O–H, parting": 0.99, "Si–O, parting": 2.23, "H–O, forming": 2.86, "Si–O, forming": 1.64}, "reaction_energy_with_the_by_product_in_the_gas_eV": {"r²SCAN+rVV10": -0.9, "rev-vdW-DF2": -0.63, "optB88-vdW": -0.86, "HSE06-D3(BJ)": -0.93, "spread": "0.30 eV (33%)"}, "desorption_barrier_of_the_by_product_eV": {"r²SCAN+rVV10": 0.75, "rev-vdW-DF2": 0.57, "optB88-vdW": 0.67, "HSE06-D3(BJ)": 0.65, "spread": "0.18 eV (24%)"}, "vibrations": "calculated", "log10_prefactor_per_second_at_400_C": 13.0, "notes_on_the_results": {"doubts": ["Its path starts from a form in which a proton has moved. The one way there that DFT traced has a saddle above the rest of its path, at about -1.08 eV in r²SCAN+rVV10. The bound molecule lies behind that too, so it counts in the rate from the gas, but not in the barrier from there. Another way might be lower."]}}, "other_reactions": [{"equation": "Si(nPr)(OMe)₃ → Si(nPr)(OMe)₂* + OMe*", "doubts": ["Some of these results are doubtful; see the notes after them."], "r²SCAN+rVV10": {"reaction_energy_eV": -2.13}, "notes_on_the_results": {"doubts": ["At 400 °C its product mostly falls back.", "Another proposed path, which might be lower, came to nothing in DFT.", "Its reaction energy is that of a lower form of the product, to which no way was calculated."]}}], "notes_on_the_results": {"doubts": ["The face has rearranged under the bound molecule, in that 1 of its Co–O and 1 of its O–H bonds parted. The binding includes that, and no barrier to it was searched for."]}}, "HfO₂": {"whole_molecule": {"held_by": "1 bond between its O and the face's Hf and 1 hydrogen bond between its O and the face's H", "shortest_distances_Å": {"its O to the face's Hf": 2.37, "its O to the face's H": 1.99}, "bader_charge_of_the_bound_molecule_e": 0.01, "binding_energy_eV": {"r²SCAN+rVV10": -1.54, "rev-vdW-DF2": -1.2, "optB88-vdW": -1.58, "HSE06-D3(BJ)": -1.63, "ωB97M-V": -1.67, "spread": "0.47 eV (31%)"}, "vibrations": "calculated", "desorption": {"log10_prefactor_per_second_at_400_C": 20.4, "log10_rate_constant_per_second": {"r²SCAN+rVV10": [7.0, 10.0, 11.9], "rev-vdW-DF2": [10.3, 12.6, "at once"], "optB88-vdW": [6.7, 9.8, 11.7], "HSE06-D3(BJ)": [6.2, 9.4, 11.4], "ωB97M-V": [5.7, 9.1, 11.1], "spread": [3.5, null]}}}, "fastest_reaction_by_r²SCAN+rVV10_at_400_C": {"equation": "O–H* + Si(nPr)(OMe)₃ → O–Si(nPr)(OMe)₂* + MeOH", "sort": "exchange of its OMe with the face's O–H", "lengths_at_its_top_Å": {"O–H, parting": 1.24, "Si–O, parting": 1.88, "H–O, forming": 1.19, "Si–O, forming": 1.64}, "reaction_energy_with_the_by_product_in_the_gas_eV": {"r²SCAN+rVV10": -0.8, "rev-vdW-DF2": -0.69, "optB88-vdW": -0.84, "HSE06-D3(BJ)": -0.94, "ωB97M-V": -0.83, "spread": "0.25 eV (31%)"}, "the_same_with_the_product_settled_to_a_lower_form_which_the_rates_do_not_use_eV": {"r²SCAN+rVV10": -1.09, "rev-vdW-DF2": -0.87, "optB88-vdW": -1.13, "HSE06-D3(BJ)": -1.22, "ωB97M-V": -1.2, "spread": "0.35 eV (32%)"}, "desorption_barrier_of_the_by_product_eV": {"r²SCAN+rVV10": 1.14, "rev-vdW-DF2": 1.02, "optB88-vdW": 1.12, "HSE06-D3(BJ)": 1.05, "ωB97M-V": 1.12, "spread": "0.12 eV (11%)"}, "vibrations": "calculated", "log10_prefactor_per_second_at_400_C": 10.8}, "other_reactions": [{"equation": "Si(nPr)(OMe)₃ → Si(nPr)(OMe)₂* + OMe*, with further changes of bonds", "r²SCAN+rVV10": {"reaction_energy_eV": -1.93}, "notes_on_the_results": {"doubts": ["At 400 °C its product mostly falls back.", "Bonds other than its own changed too, and the energies include that.", "A path with a saddle 0.19 eV lower was passed over, for its poorer product or its other stages."]}}]}}, "inhibitor_layers": {"oxidised Co": {"form": "a layer of SiC₅H₁₃O₂ from Si(nPr)(OMe)₃, held by Si–O and O–Co bonds, in place of some of the face's H (Si(nPr)(OMe)₃ + H* → SiC₅H₁₃O₂* + CH₄O)", "doubts": ["Some of these results are doubtful; see the notes after them."], "molecules_in_the_cell": 4, "molecules_per_nm2": 2.8, "height_Å": 5.7, "bonds_to_the_face": {"Si–O": {"for_each_molecule": 1.0, "mean_Å": 1.58}, "O–Co": {"for_each_molecule": 1.0, "mean_Å": 2.07}}, "hydrogen_bonds": {"the face's O–H to its O": {"for_each_molecule": 0.8, "mean_Å": 1.89}}, "share_of_the_face_hidden_from_above": 0.98, "widest_opening_from_above_Å": 0.7, "widest_opening_with_one_missing_Å": 3.7, "face's_protons_left_in_the_cell": {"O–H": 4}, "energy_of_adding_the_first_eV": {"r²SCAN+rVV10": -0.99, "rev-vdW-DF2": -0.78, "optB88-vdW": -1.0, "HSE06-D3(BJ)": -1.06, "spread": "0.28 eV (28%)"}, "loss_by_heat": {"equation": "C₅H₁₃O₂Si* + H* → C₃H₈ + C₂H₆O₂Si*", "doubts": ["Some of these results are doubtful; see the notes after them."], "vibrations": "calculated", "notes_on_the_results": {"doubts": ["A stretch of its way has no located saddle, and a higher one may lie there."]}}, "loss_by_H₂": {"equation": "C₅H₁₃O₃Si* + H₂ → C₅H₁₄O₃Si + H*", "note": "In r²SCAN+rVV10 its top is crossed far faster than this, and the rate is set by the escape of what leaves.", "reaction_energy_with_the_by_product_adsorbed_eV": {"r²SCAN+rVV10": 0.75, "rev-vdW-DF2": 0.68, "optB88-vdW": 0.74, "HSE06-D3(BJ)": 0.78, "spread": "0.10 eV (13%)"}, "reaction_energy_with_the_by_product_in_the_gas_eV": {"r²SCAN+rVV10": 2.38, "rev-vdW-DF2": 1.71, "optB88-vdW": 2.22, "HSE06-D3(BJ)": 2.4, "spread": "0.69 eV (29%)"}, "the_same_with_the_product_settled_to_a_lower_form_which_the_rates_do_not_use_eV": {"r²SCAN+rVV10": 2.15, "rev-vdW-DF2": 1.55, "optB88-vdW": 2.08, "HSE06-D3(BJ)": 2.11, "spread": "0.60 eV (28%)"}, "vibrations": "calculated", "notes_on_the_results": {"doubts": ["This is of H₂'s binding. No bound state of the whole molecule was found."]}}, "notes_on_the_results": {"doubts": ["The layer with a hole lies 0.6 eV above the best packing of as many molecules, and one of its face's atoms is 1.6 Å from its place on the clean face. So the hole may be more reactive than a site that was never filled."]}}, "HfO₂": {"form": "a layer of SiC₅H₁₃O₂ from Si(nPr)(OMe)₃, held by Si–O bonds, in place of some of the face's H (Si(nPr)(OMe)₃ + H* → SiC₅H₁₃O₂* + CH₄O)", "molecules_in_the_cell": 3, "molecules_per_nm2": 2.5, "bonds_to_the_face": {"Si–O": {"for_each_molecule": 1.0, "mean_Å": 1.61}, "O–Hf": {"for_each_molecule": 0.7, "mean_Å": 2.52}}, "hydrogen_bonds": {"the face's O–H to its O": {"for_each_molecule": 0.7, "mean_Å": 1.82}}, "share_of_the_face_hidden_from_above": 0.96, "widest_opening_from_above_Å": 1.4, "widest_opening_with_one_missing_Å": 4.1, "face's_protons_left_in_the_cell": {"O–H": 5}, "energy_of_adding_the_first_eV": {"r²SCAN+rVV10": -1.0, "rev-vdW-DF2": -0.85, "optB88-vdW": -1.1, "HSE06-D3(BJ)": -1.19, "ωB97M-V": -1.07, "spread": "0.34 eV (34%)"}, "loss_by_heat": {"equation": "C₅H₁₃O₃Si* + H* → C₅H₁₄O₃Si", "doubts": ["Some of these results are doubtful; see the notes after them."], "vibrations": "calculated", "notes_on_the_results": {"doubts": ["A stretch of its way has no located saddle, and a higher one may lie there.", "The layer is crowded, in that its weakest molecule gains 0.5 eV less than a lone one in r²SCAN+rVV10. Any one molecule's loss can relieve that, so a fast loss may only thin the layer."]}}, "loss_by_H₂": {"equation": "C₅H₁₃O₃Si* + H₂ → C₅H₁₄O₃Si + H*", "doubts": ["Its top is the highest structure on the lowest way through all that DFT's search calculated, and may be no true saddle.", "Some of these results are doubtful; see the notes after them."], "reaction_energy_with_the_by_product_in_the_gas_eV": {"r²SCAN+rVV10": 2.75, "rev-vdW-DF2": 2.48, "optB88-vdW": 2.9, "HSE06-D3(BJ)": 2.59, "ωB97M-V": 2.76, "spread": "0.42 eV (15%)"}, "vibrations": "calculated and estimated", "notes_on_the_results": {"doubts": ["An approximate top stands in for its transition state, so its rate is rough.", "Its top has no imaginary vibration among the atoms that were moved, so it's very flat, or needs more of the face to move.", "The layer is crowded, in that its weakest molecule gains 0.5 eV less than a lone one in r²SCAN+rVV10. Any one molecule's loss can relieve that, so a fast loss may only thin the layer."]}}}}, "precursor_on_a_full_layer": {"oxidised Co": {"note": "These take the layer as given, though r²SCAN+rVV10 doesn't show it to stay at 400 or 550 °C.", "cell": "1.40 nm², with 200 atoms in the slab and its layer, 1×1 k-points and a cutoff of 540 eV", "doubts": ["Some of these results are doubtful; see the notes after them."], "whole_molecule": {"held_by": "no bond or hydrogen bond, going by distances", "shortest_distances_Å": {"its O to an inhibitor's H": 2.39}, "height_of_its_Mo_above_the_undisturbed_layer's_highest_heavy_atom_Å": 0.9, "bader_charge_of_the_bound_molecule_e": -0.31, "binding_energy_eV": {"r²SCAN+rVV10": -0.59, "rev-vdW-DF2": -0.54, "optB88-vdW": -0.71, "HSE06-D3(BJ)": -0.31, "spread": "0.40 eV (68%)"}, "vibrations": "estimated", "desorption": {"log10_prefactor_per_second_at_400_C": 16.4, "log10_rate_constant_per_second": {"r²SCAN+rVV10": [12.1, 13.1, "at once"], "rev-vdW-DF2": [12.6, "at once", "at once"], "optB88-vdW": [11.0, 12.2, 13.0], "HSE06-D3(BJ)": ["at once", "at once", "at once"]}}}, "other_reactions": [{"equation": "O–H* + MoO₂Cl₂ → O–MoO₂Cl* + HCl", "doubts": ["Some of these results are doubtful; see the notes after them."], "r²SCAN+rVV10": {"reaction_energy_with_the_by_product_in_the_gas_eV": -0.01}, "notes_on_the_results": {"doubts": ["Other bonds changed too, or an inhibitor was pushed up, and the energies include that."]}}], "notes_on_the_results": {"doubts": ["The search met a form of the layer that lies 0.17 eV below the one that it was given, and its energies count from that.", "D3's coefficients for Mo switch near these structures, by a step of about 0.14 eV for each such atom, so HSE06-D3(BJ)'s values are less sure."]}}, "HfO₂": {"note": "These take the layer as given, though r²SCAN+rVV10 doesn't show it to stay at 250 or 400 or 550 °C.", "doubts": ["Some of these results are doubtful; see the notes after them."], "not_searched": ["The clean face's reaction O–H* + MoO₂Cl₂ → O–MoOCl₂(OH)* wasn't searched here."], "whole_molecule": {"held_by": "no bond or hydrogen bond, going by distances", "shortest_distances_Å": {"its Mo to an inhibitor's H": 2.92}, "height_of_its_Mo_above_the_undisturbed_layer's_highest_heavy_atom_Å": 0.9, "bader_charge_of_the_bound_molecule_e": -0.02, "binding_energy_eV": {"r²SCAN+rVV10": -0.39, "rev-vdW-DF2": -0.34, "optB88-vdW": -0.52, "HSE06-D3(BJ)": -0.49, "spread": "0.18 eV (46%)"}, "vibrations": "estimated", "desorption": {"log10_rate_constant_per_second": {"r²SCAN+rVV10": ["at once", "at once", "at once"], "rev-vdW-DF2": ["at once", "at once", "at once"], "optB88-vdW": [12.8, "at once", "at once"], "HSE06-D3(BJ)": ["at once", "at once", "at once"]}}}, "other_reactions": [{"equation": "O–[C₅H₁₃O₂Si]* + MoO₂Cl₂ → O–MoOCl₂(O[C₅H₁₃O₂Si])*, where the inhibitor's group is in square brackets", "doubts": ["Some of these results are doubtful; see the notes after them."], "notes_on_the_results": {"doubts": ["At 400 °C its product mostly falls back.", "Its saddle wasn't followed down to the reactants and the products.", "Other bonds changed too, or an inhibitor was pushed up, and the energies include that."]}}], "notes_on_the_results": {"doubts": ["D3's coefficients for Mo switch near these structures, by a step of about 0.14 eV for each such atom, so HSE06-D3(BJ)'s values are less sure."]}}}, "precursor_on_a_layer_with_one_molecule_missing": {"oxidised Co": {"note": "These take the layer as given, though r²SCAN+rVV10 doesn't show it to stay at 400 or 550 °C.", "cell": "1.40 nm², with 180 atoms in the slab and its layer, 1×1 k-points and a cutoff of 540 eV", "doubts": ["Some of these results are doubtful; see the notes after them."], "whole_molecule": {"held_by": "bonding of its Mo to the face's O and bonding of its O to the face's Co", "shortest_distances_Å": {"its Mo to the face's O": 2.03, "its O to the face's Co": 1.92}, "height_of_its_Mo_above_the_undisturbed_layer's_highest_heavy_atom_Å": -3.5, "bader_charge_of_the_bound_molecule_e": -0.4, "binding_energy_eV": {"r²SCAN+rVV10": -2.82, "rev-vdW-DF2": -2.48, "optB88-vdW": -2.73, "HSE06-D3(BJ)": -2.79, "spread": "0.34 eV (12%)"}, "vibrations": "estimated", "desorption": {"log10_prefactor_per_second_at_400_C": 18.5, "log10_rate_constant_per_second": {"r²SCAN+rVV10": [-8.4, -2.4, 1.4], "rev-vdW-DF2": [-5.1, 0.2, 3.5], "optB88-vdW": [-7.6, -1.8, 1.9], "HSE06-D3(BJ)": [-8.2, -2.2, 1.6], "spread": [3.3, 2.6, 2.1]}}}, "fastest_reaction_by_r²SCAN+rVV10_at_400_C": {"equation": "O–H* + MoO₂Cl₂ → O–MoO₂Cl* + HCl", "doubts": ["Some of these results are doubtful; see the notes after them."], "sort": "exchange of its Cl with the face's O–H", "lengths_at_its_top_Å": {"O–H, parting": 1.01, "H–Cl, forming": 1.88, "Mo–O, forming": 2.01}, "reaction_energy_with_the_by_product_in_the_gas_eV": {"r²SCAN+rVV10": -2.01, "rev-vdW-DF2": -1.8, "optB88-vdW": -1.96, "HSE06-D3(BJ)": -2.06, "spread": "0.26 eV (13%)"}, "desorption_barrier_of_the_by_product_eV": {"r²SCAN+rVV10": 0.54, "rev-vdW-DF2": 0.54, "optB88-vdW": 0.6, "HSE06-D3(BJ)": 0.53, "spread": "0.07 eV (13%)"}, "vibrations": "from the clean face and estimated", "log10_prefactor_per_second_at_400_C": 13.2, "notes_on_the_results": {"doubts": ["The search met a form of the layer that lies 0.60 eV below the one that it was given, and its energies count from that.", "Other bonds changed too, or an inhibitor was pushed up, and the energies include that."]}}, "other_reactions": [{"equation": "MoO₂Cl₂ → MoO₂Cl* + Cl*", "doubts": ["Some of these results are doubtful; see the notes after them."], "r²SCAN+rVV10": {"reaction_energy_eV": -2.75}, "notes_on_the_results": {"doubts": ["No barrier was found.", "At 400 °C its product mostly falls back.", "That nothing hinders its way from the gas is the learned potential's finding alone.", "The search met a form of the layer that lies 0.60 eV below the one that it was given, and its energies count from that.", "Other bonds changed too, or an inhibitor was pushed up, and the energies include that."]}}, {"equation": "O–[C₅H₁₃O₂Si]* + MoO₂Cl₂ → O–MoOCl₂(O[C₅H₁₃O₂Si])*, where the inhibitor's group is in square brackets, and the product has changes beyond this equation (1 Cl parted from the Mo)", "doubts": ["Some of these results are doubtful; see the notes after them."], "r²SCAN+rVV10": {"reaction_energy_eV": -1.81}, "notes_on_the_results": {"doubts": ["No barrier was found.", "At 400 °C its product mostly falls back.", "That nothing hinders its way from the gas is the learned potential's finding alone.", "The search met a form of the layer that lies 0.60 eV below the one that it was given, and its energies count from that.", "Other bonds changed too, or an inhibitor was pushed up, and the energies include that."]}}, {"equation": "MoO₂Cl₂ → its products* (Mo–Cl parted)", "doubts": ["Some of these results are doubtful; see the notes after them."], "r²SCAN+rVV10": {"reaction_energy_eV": -2.25}, "notes_on_the_results": {"doubts": ["No barrier was found.", "At 400 °C its product mostly falls back.", "That nothing hinders its way from the gas is the learned potential's finding alone.", "The search met a form of the layer that lies 0.60 eV below the one that it was given, and its energies count from that.", "Other bonds changed too, or an inhibitor was pushed up, and the energies include that."]}}], "notes_on_the_results": {"doubts": ["The search met a form of the layer that lies 0.60 eV below the one that it was given, and its energies count from that.", "Other bonds changed too, or an inhibitor was pushed up, and the energies include that."]}}, "HfO₂": {"note": "These take the layer as given, though r²SCAN+rVV10 doesn't show it to stay at 250 or 400 or 550 °C.", "doubts": ["Some of these results are doubtful; see the notes after them."], "not_searched": ["The clean face's reaction O–H* + MoO₂Cl₂ → O–MoOCl₂(OH)* wasn't searched here."], "whole_molecule": {"held_by": "bonding of its Mo to the face's O, bonding of its O to the face's Hf and hydrogen bonding of its Cl to the face's H", "shortest_distances_Å": {"its Cl to the face's H": 2.51, "its O to the face's Hf": 2.29, "its Mo to the face's O": 2.01}, "height_of_its_Mo_above_the_undisturbed_layer's_highest_heavy_atom_Å": -2.4, "bader_charge_of_the_bound_molecule_e": -0.24, "binding_energy_eV": {"r²SCAN+rVV10": -1.52, "rev-vdW-DF2": -1.27, "optB88-vdW": -1.56, "HSE06-D3(BJ)": -1.64, "ωB97M-V": -1.52, "spread": "0.37 eV (24%)"}, "vibrations": "estimated", "desorption": {"log10_prefactor_per_second_at_400_C": 17.2, "log10_rate_constant_per_second": {"r²SCAN+rVV10": [2.5, 5.8, 7.9], "rev-vdW-DF2": [5.0, 7.7, 9.4], "optB88-vdW": [2.1, 5.5, 7.6], "HSE06-D3(BJ)": [1.3, 4.9, 7.1], "ωB97M-V": [2.5, 5.8, 7.9], "spread": [3.7, 2.8, 2.3]}}}, "other_reactions": [{"equation": "O–[C₅H₁₃O₂Si]* + MoO₂Cl₂ → O–MoO₂Cl* + [C₅H₁₃O₂Si]Cl*, where the inhibitor's group is in square brackets", "doubts": ["Some of these results are doubtful; see the notes after them."], "r²SCAN+rVV10": {"reaction_energy_eV": -0.91}, "notes_on_the_results": {"doubts": ["At 400 °C its product mostly falls back.", "Other bonds changed too, or an inhibitor was pushed up, and the energies include that."]}}], "notes_on_the_results": {"doubts": ["Other bonds changed too, or an inhibitor was pushed up, and the energies include that.", "D3's coefficients for Mo switch near these structures, by a step of about 0.13 eV for each such atom, so HSE06-D3(BJ)'s values are less sure."]}}}, "comparison": {"about": "These are calculated steps on ideal slabs, and no forecast of whether or where a film grows, even where the methods agree. A rule that we built on such steps called 22 of 50 published cases of selective deposition rightly (44%), where always saying “no selectivity” gets 25. What follows comes from the same states as the rates above. The precursor's uptake is how often an empty site gains it for at least a second. Where the bound molecule stays that long, every collision is assumed to count, less any that a calculated saddle before that state turns back. Otherwise it's the collisions times the chance of its likeliest reaction that leaves its central atom there. It has a range where a product can fall back or carry that atom off, or where the whole molecule, if it ignored its neighbours, would fill most sites but leaves within a second, as the further step that uses that state up takes a second or no time. Where r²SCAN+rVV10 has a by-product leave within that second, its calculated exit is the further step, and gives no range. By our own criterion the inhibitor stays where a lone molecule takes the layer's form within 100 s at 100 Pa, and then can't return to the gas within a second. A form that loses an H to a metal, or an acidic one to a bare metallic nitride's N or a metal's adsorbed O (whose hop to the metal is assumed), stays instead unless it's over 0.2 eV uphill in free energy, with that H adsorbed or gone as H₂ at 0.1 Pa, and always where we lack the H's energy. The layer is then taken to be complete, unless heat removes one of its molecules, or takes one over the top of a scission on a metal (other than a β hydrogen's), within a second, which may only thin it, and the precursor then has no rate. Nor has it where a form that wouldn't last crosses such a top, or loses one of two fragments other than H, sooner than it returns to the gas. Otherwise, where no form stays the surface is taken to be clean, though a few molecules may still break there, and where only another form does, whose layer wasn't calculated, the precursor has no rate. A layer is full by our own cut-off on what a further molecule gains, and a missing molecule's site is as it was before the inhibitor came. Further bonds, cross-links and reactions of a molecule's leftover ligands are left out, and only a few sorts of loss were searched. A form that has given off a by-product is assumed not to return, though on a hydroxylated oxide it might, by taking a neighbouring OH's proton.", "the_inhibitor's_fate": {"oxidised Co": {"rev-vdW-DF2": ["stays", "thins or decomposes", "thins or decomposes"], "optB88-vdW": ["stays", "thins or decomposes", "thins or decomposes"], "HSE06-D3(BJ)": ["stays", "stays", "thins or decomposes"]}, "HfO₂": {"r²SCAN+rVV10": ["thins or decomposes", "thins or decomposes", "thins or decomposes"], "rev-vdW-DF2": ["thins or decomposes", "thins or decomposes", "thins or decomposes"], "optB88-vdW": ["thins or decomposes", "thins or decomposes", "thins or decomposes"], "HSE06-D3(BJ)": ["thins or decomposes", "thins or decomposes", "thins or decomposes"], "ωB97M-V": ["stays", "thins or decomposes", "thins or decomposes"]}}, "log10_of_the_precursor's_uptake_on_oxidised Co_over_that_on_HfO₂": {"without the inhibitor": {"r²SCAN+rVV10": [0.0, 0.0, 0.0], "rev-vdW-DF2": [0.0, 0.0, 0.1], "optB88-vdW": [0.0, 0.0, 0.0], "HSE06-D3(BJ)": [0.0, 0.0, 0.0], "spread": [0.0, 0.0, 0.1]}}, "at_400_C": {"without the inhibitor": "By r²SCAN+rVV10, on oxidised Co the precursor binds by 3.1 eV and stays, and is assumed to be taken up at every collision, which is an upper limit, as any barrier on its way in is left out. On oxidised Co the face has to rearrange to reach its bound state. On HfO₂ the precursor is taken up by reacting (O–H* + MoO₂Cl₂ → O–MoO₂Cl* + HCl), at very roughly 10^4 s⁻¹. On HfO₂ the top is approximate, so the rate is rough. Its calculated uptake is within tenfold on the two by all 4 methods. It's over 1 s⁻¹ on both by all 4 methods."}}}